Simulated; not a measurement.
{"formula": "Ba2Ag2CuMgF14", "space_group": "P-1", "property": "magnetic ground state among collinear orders", "method": {"name": "r²SCAN+U (U = 3 eV on Cu)", "program": "dft", "known_error": "It can choose the wrong order, or give one to a crystal that really has none, and on three antiferromagnets of divalent Cu in our tests, r²SCAN with a U made the strongest coupling 1.3 to 1.9 times the measured one. Its competing phases and elements may have used any of our builds. Put on one zero, their energies agreed within 0.13 meV per atom in nine of ten, but about one magnetic run in fifty ended in another state."}, "notes": ["The moments are spins alone, and a site's is that within a sphere whose radius is about 0.4 of its atom's shortest bond.", "A label such as Ag1 counts that element's sites, in the structure's order.", "Where Cu is beyond divalent, the gap and the moments can be false: r²SCAN with a U gave both to LaCuO₃, whose films are paramagnetic metals (Wang et al., arXiv:2504.07369, 2025)."], "caution": "Some of these results are doubtful; see the notes after them.", "values": {"magnetic_order": "antiferromagnetic", "kind_of_order_is_decided_in_this_method": true, "net_moment_μB_per_formula_unit": 0.0, "site_moments_μB": {"Ag1": [0.94, -0.94], "Ag2": [0.94, -0.94], "Cu1": [0.8, -0.8], "Cu2": [0.8, -0.8], "F1": [0.06, -0.06], "F2": [0.14, -0.14], "F3": [0.18, -0.18], "F4": [0.05, -0.05], "F5": [0.18, -0.18], "F6": [0.19, -0.19], "F7": [0.09, -0.09], "F8": [0.14, -0.14], "F9": [0.09, -0.09], "F10": [0.14, -0.14], "F11": [0.18, -0.18], "F12": [0.19, -0.19], "F13": [0.14, -0.14], "F14": [0.19, -0.19]}, "list_of_orders": [{"order": "the ground state's order (spins opposed in all of the Ag–Cu pairs at 3.55 Å, none at 3.69 Å and half at 5.70 Å)", "energy_meV_per_magnetic_atom": -5.8}, {"order": "spins opposed in all of the Ag–Cu pairs at 3.55 Å, all at 3.69 Å and none at 5.70 Å", "energy_meV_per_magnetic_atom": -3.9}, {"order": "Ag opposed to Cu (spins opposed in all of the Ag–Cu pairs at 3.55 Å, all at 3.69 Å and all at 5.70 Å)", "energy_meV_per_magnetic_atom": -3.1}, {"order": "spins opposed in 3/4 of the Ag–Cu pairs at 3.55 Å, 3/4 at 3.69 Å and 3/4 at 5.70 Å", "energy_meV_per_magnetic_atom": -2.3}, {"order": "parallel spins", "energy_meV_per_magnetic_atom": 0}]}, "structure": {"cell": {"a": 5.251, "b": 7.496, "c": 14.805, "alpha": 89.54, "beta": 89.91, "gamma": 69.6}, "sites": [["Ag", "2i", 0.3651, 0.2341, 0.127], ["Ag", "2i", 0.4002, 0.2334, 0.627], ["Ba", "2i", 0.2375, 0.3687, 0.3788], ["Ba", "2i", 0.3933, 0.3682, 0.879], ["Cu", "1a", 0, 0, 0], ["Cu", "1b", 0, 0, 0.5], ["Mg", "2i", 0.0491, 0.0016, 0.7502], ["F", "2i", 0.0465, 0.0811, 0.3806], ["F", "2i", 0.0681, 0.2217, 0.2195], ["F", "2i", 0.0647, 0.2743, 0.5441], ["F", "2i", 0.1268, 0.9173, 0.1194], ["F", "2i", 0.1234, 0.3471, 0.7291], ["F", "2i", 0.1459, 0.5089, 0.0885], ["F", "2i", 0.2292, 0.1517, 0.0061], ["F", "2i", 0.293, 0.7781, 0.2803], ["F", "2i", 0.3807, 0.8469, 0.494], ["F", "2i", 0.3548, 0.0257, 0.8331], ["F", "2i", 0.3389, 0.7255, 0.9559], ["F", "2i", 0.3447, 0.5091, 0.5896], ["F", "2i", 0.3801, 0.9728, 0.6668], ["F", "2i", 0.4766, 0.6485, 0.7713]], "relaxed_in": "r²SCAN+U (U = 3 eV on Cu)", "starting_structure": "a calculated one from the Materials Project"}, "ground_state": {"method": "r²SCAN+U", "program": "dft", "energy_above_hull_meV_per_atom": 53}, "notes_on_the_results": {"notes": ["By their coarse meshes of k-points, the list's energies can be several meV off.", "The crystal's structure is within 0.1 Å of space group C2/c.", "Spins are opposed in all of the Ag1–Cu1 pairs at 3.56 Å and in all of the Ag2–Cu2 pairs at 3.56 Å.", "This is the lowest state found from 22 collinear starts. The list's distances and energies, per Ag or Cu atom, are from rougher runs with fewer k-points, on the structure relaxed from parallel spins. With the two compared states relaxed and with the full k-points, this state lies 6.8 meV per Ag or Cu atom below parallel spins. The list leaves out further states, from −2.3 up.", "The electrons with a U may settle in several states, and this is the lowest that a search found in this cell.", "The crystal has moments on Ag, which has no U, and in our tests on such compounds the gap in r²SCAN+U was typically a third of HSE06's."]}}